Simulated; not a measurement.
{"fragment": "SiI2N(C(CH3)(NCH(CH3)2))(CH(CH3)2)", "formula": "SiC8H17N2I2", "face": "NiSi(010)", "about": "Part of a network of reactions for the thermal atomic layer deposition of NiSi on itself. The slab was cut from the crystal at rev-vdW-DF2's lattice (a = 5.156, b = 3.364, c = 5.600 Å), and is 6.7 Å thick, with its lowest 40% of atoms held and Ni and Si outermost. In rev-vdW-DF2 its surface energy is 16% above that of the lowest face that was tried, (111), at chemical potentials midway between those of the film's equilibria with its two neighbouring solids. In rev-vdW-DF2's tests of this slab with Cl, CO and an adatom, a finer k-mesh than the energies' moved an energy of adsorption by up to 0.01 eV (0.9%), a wider cell (where the site was the same) by 0.05 eV (3.9%), and more held layers by 0.03 eV (2.3%), where the percentages are of those energies' mean size. Large adsorbates in the wide cell also shift the top atoms sideways, by up to 0.5 Å, which those tests don't cover. ", "method": "Plane-wave PAW DFT. rev-vdW-DF2 made the structures and vibrations, from starts that learned potentials proposed, and r²SCAN+rVV10, optB88-vdW and RPBE are single points on those structures. optB88-vdW is close kin to rev-vdW-DF2, so their agreement shows little, and RPBE has no dispersion, so it binds large fragments too weakly. A star marks what is adsorbed. Each fragment is alone in its cell on a clean face, where a film that grows is crowded and rough. Energies are electronic, with no zero-point energy unless they say so. The slab is Ni60Si60, with its lowest 48 atoms held, in a cell of 1.73 nm² by 25 Å, with a dipole correction. Its k-mesh is 2×2 shifted for structures and 3×3 shifted for energies, which are extrapolated from a Gaussian smearing of 0.2 eV. Each energy had a search for lower electronic states. rev-vdW-DF2's also tested for a magnet, and the other methods have spin only where it found one. Free molecules and solids were relaxed in rev-vdW-DF2 too, in cells and meshes of their own, and each method has one cutoff for them and the slab. Atoms count as bonded within 1.22 times the sum of their covalent radii plus 0.1 Å, and hollows of different stacking aren't told apart. Wavenumbers are with the slab held still, so by the reduced mass the stretch of a bond to one of its atoms is too low, by up to about half where that atom is much the lighter.", "search": "The learned potential PET-MAD relaxed 112 starts, which were made by docking it at random sites. It then tried 96 changes to the lowest. Another learned potential relaxed 144 more starts. DFT relaxed 4 of the proposed structures.", "known_errors": ["Against 9 binding energies of H, O and small molecules on Ru, Rh and Ir, derived from measurements, the mean absolute error was 0.33 eV (29% of the mean size) in rev-vdW-DF2, 0.49 (43%) in r²SCAN+rVV10, 0.33 (29%) in optB88-vdW and 0.29 (25%) in RPBE. In rev-vdW-DF2, all of them were too strong. RPBE's error is mostly that of NH₃ and two alkanes, which it binds too weakly or not at all. In rev-vdW-DF2, 7 differences between them of over 0.2 eV (0.61 on average) were 25% off, and 100% had the right sign. So rev-vdW-DF2 missed our pass mark (0.2 eV and 25%, with differences under 50% off and 85% right in sign). Trends between faces are barely tested. No measured case had a halogen, a precursor or a large ligand, or was on Mo or a compound.", "A random 75 early fragments were searched again, about three times as hard and from another seed. In rev-vdW-DF2 that found a state over 0.1 eV lower (3% of a mean formation energy) in 6 of them, by at most 0.8 eV. The larger ones among them had had about 50 to 65 starts on PET-MAD, where later ones have 112."], "first_starts_that_became_something_else_on_PET-MAD": {"SiIN(C(CH3)(NCH(CH3)2))(CH(CH3)2)* + I*": 43, "SiN(C(CH3)(NCH(CH3)2))(CH(CH3)2)* + 2 I*": 15, "[CH3][CH]([CH3])[N]1[C]2([CH3])[N]([CH]([CH3])[CH3])[Si]12[I]* + I*": 10, "iPr-amd* + SiI* + I*": 2, "others": 7}, "formation_energy_eV": {"reaction": "8 CH4(g) + 2 NH3(g) + SiH4(g) + 2 HI(g) → SiI2N(C(CH3)(NCH(CH3)2))(CH(CH3)2)* + 13.5 H2(g)", "rev-vdW-DF2": 2.44, "r²SCAN+rVV10": 2.96, "optB88-vdW": 2.23, "RPBE": 6.99, "range": "4.76 eV, 130% of their mean size (0.73 eV without RPBE)", "signs": "agree"}, "in_rev-vdW-DF2": {"bonded": "C to 1 Si; N to 1 Si; Si to 1 Si; I to 1 Ni", "bonds_to_the_slab_Å": {"C5–Si(s)": [2.06], "N6–Si(s)": [1.77], "Si28–Si(s)": [2.33], "I29–Ni(s)": [2.67]}, "own_bonds_Å": {"C1–C5": 1.53, "C5–N6": 1.48, "N6–C7": 1.5, "C7–C9": 1.54, "C7–C13": 1.53, "C5–N17": 1.52, "N17–C18": 1.5, "C18–C20": 1.53, "C18–C24": 1.53, "N17–Si28": 1.73, "Si28–I29": 2.65, "Si28–I30": 2.54}, "bader_charge_e": -1.48, "bader_charges_e": {"C1": 0.01, "C5": 0.09, "N6": -1.36, "C7": 0.31, "C9": 0.01, "C13": 0.03, "N17": -1.4, "C18": 0.33, "C20": 0.02, "C24": 0.01, "Si28": 1.25, "I29": -0.32, "I30": -0.43}, "work_function_eV": {"clean": 5.02, "with_it": 4.36}, "d_band_centre_of_the_bonded_atoms_when_clean_eV": -1.77, "largest_move_of_a_slab_atom_Å": 0.41, "poses_and_their_eV_above_it_on_the_structures_mesh": [["C to 1 Si; N to 1 Si; Si to 1 Si; I to 1 Ni", 0.0], ["C to 1 Si; N to 1 Si; Si to 1 Si; I to 1 Ni (×2)", 0.01]], "structure_Å": "C1 0.00 0.00 2.80; H2 -1.03 -0.37 2.88; H3 0.41 0.06 3.82; H4 -0.05 1.01 2.37; C5 0.82 -0.94 1.90; N6 2.18 -0.44 1.62; C7 3.09 0.47 2.41; H8 3.59 1.07 1.61; C9 4.24 -0.27 3.12; H10 4.64 -1.08 2.49; H11 3.94 -0.69 4.09; H12 5.06 0.44 3.30; C13 2.49 1.52 3.34; H14 1.71 2.12 2.86; H15 2.09 1.09 4.27; H16 3.31 2.20 3.62; N17 0.86 -2.32 2.54; C18 1.65 -2.37 3.81; H19 2.12 -1.38 3.87; C20 2.78 -3.40 3.72; H21 2.39 -4.42 3.67; H22 3.39 -3.22 2.82; H23 3.43 -3.33 4.60; C24 0.81 -2.52 5.08; H25 -0.02 -1.79 5.10; H26 1.44 -2.33 5.96; H27 0.38 -3.52 5.18; Si28 -0.30 -3.51 2.07; I29 -2.74 -2.56 2.46; I30 -0.35 -5.67 3.40; Si(s) -0.26 -0.99 0.15; Si(s) 2.92 -0.89 0.08; Si(s) -0.31 -4.53 -0.02; Ni(s) -2.60 -1.29 0.12"}, "doubts": ["Some of these results are doubtful; see the notes after them."], "notes_on_the_results": {"doubts": ["In DFT 2 of its 4 starts didn't stay whole, and the lowest of those became SiIN(C(CH3)(NCH(CH3)2))(CH(CH3)2)* + I*, so this minimum may be a high and short-lived one, whose energy is no guide to how strongly the face binds it."]}, "run_times": ["a search for a fragment's poses with the learned potential PET-MAD (150 atoms): 2,412 s on 16 vCPUs (Intel Xeon).", "relaxations with a learned potential, and not DFT (150 atoms): 49 s on one shared H100.", "rev-vdW-DF2 relaxation of a slab, 5 runs (120 to 150 atoms): 128 to 1,596 s each on 16 vCPUs (AMD EPYC, Intel Xeon).", "rev-vdW-DF2 single point on a slab, with a search for lower electronic states, 4 runs (120 to 150 atoms): 95 to 2,226 s each on 16 vCPUs (Intel Xeon).", "r²SCAN+rVV10 single point on a slab, with a search for lower electronic states, 2 runs (120 to 150 atoms): 472 to 646 s each on 16 vCPUs (Intel Xeon).", "optB88-vdW single point on a slab, with a search for lower electronic states, 2 runs (120 to 150 atoms): 124 to 223 s each on 16 vCPUs (AMD EPYC, Intel Xeon).", "RPBE single point on a slab, with a search for lower electronic states, 2 runs (120 to 150 atoms): 119 to 428 s each on 16 vCPUs (Intel Xeon).", "rev-vdW-DF2 force constants of an adsorbate by finite differences in the DFT code, 5 runs (150 atoms): 1,307 to 3,730 s each on 16 vCPUs (AMD EPYC, Intel Xeon)."]}